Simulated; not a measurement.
{"formula": "V2CAs", "space_group": "P6_3/mmc", "property": "sound speeds, the Debye temperature, and rough estimates of the thermal conductivity", "method": {"name": "Christoffel's equation for sound, starting from the crystal as relaxed in r²SCAN+D4", "program": "dft", "run_in": "r²SCAN+D4", "by_quantity": ["Debye temperature, longitudinal speed of sound, transverse speed of sound: r²SCAN+D4, from the elastic constants"], "in_general": "The elastic constants, from strained cells in the ground state's own method, give the speeds and the Debye temperature. Cahill's model gives the conductivity of a glass, and Slack's formula a rough one for the crystal, with no scattering calculated and the anharmonicity guessed from Poisson's ratio. In our test on 51 measured crystals, with r²SCAN's elastic constants, Slack's was typically off by a factor of 2.6, either way. The ground state's own program gives the stresses. Our own scripts fit the elastic constants to them, and apply the published formulas."}, "structure": {"cell": {"a": 3.101, "c": 11.217}, "sites": [["V", "4f", "1/3", "2/3", 0.5917], ["C", "2a", 0, 0, 0], ["As", "2c", "1/3", "2/3", 0.25]], "relaxed_in": "r²SCAN+D4", "starting_structure": "a calculated one from the Materials Project"}, "values": {"longitudinal_sound_speed_of_a_polycrystal_in_km/s": 7.69, "shear_sound_speed_of_a_polycrystal_in_km/s": 4.45, "Debye_mean_of_the_sound_speeds_in_km/s": 4.91, "highest_sound_speed_in_any_direction_in_km/s": 8.1, "lowest_sound_speed_in_any_direction_in_km/s": 3.87, "acoustic_impedance_of_a_polycrystal_in_MRayl": 51.6, "Debye_temperature_from_the_elastic_constants_in_K": 644, "least_lattice_thermal_conductivity_at_300_K_by_Cahill's_model_in_W/(m_K)": 1.38, "lattice_thermal_conductivity_at_300_K_by_Slack's_formula_in_W/(m_K)": null}, "notes_on_the_results": {"notes": ["Sound, from the elastic constants by the DFT code's r²SCAN+D4: in a polycrystal 7.69 km/s lengthwise and 4.45 in shear, from a bulk modulus of 220 GPa, a shear modulus of 133 GPa and a density of 6.71 g/cm³. Its acoustic impedance is 51.6 MRayl.", "The three waves' speeds in km/s are 7.32, 5.16 and 4.16 along a; 7.38, 5.16 and 5.16 along c. Over all directions they range from 3.87 to 8.10.", "Debye temperature: 644 K, from a mean speed of 4.91 km/s, which is over the single crystal's directions and weights the slowest waves most.", "Cahill's model gives 1.38 W/(m K) at 300 K for the conductivity that its lattice would have as a glass, which is roughly the least that it could have.", "In r²SCAN+D4 it is a metal, whose electrons carry and scatter heat, so Slack's estimate is left out.", "A scan of these strained cells with the program dftd4 found no sharp step in D4."]}, "run_times": {"this_calculation": ["r²SCAN+D4 relaxation in a fixed cell for the elastic constants, 5 runs (8 atoms, 2,904 k-points): from 15 s (3 steps) to 78 s (5 steps) on 16 vCPUs, summing to 3.6 min.", "dftd4, D4 dispersion coefficients under strain (8 atoms): 2 s on 4 vCPUs (Intel Xeon).", "Together these used 57 vCPU-minutes."]}}